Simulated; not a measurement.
{"formula": "CaSc4Pd5", "space_group": "P4/mmm", "property": "surface energy and work function", "of": {"face": "(1 0 1)", "termination": "half a plane of CaPd, with ScPd at 0.65 Å beneath it as cut"}, "method": {"name": "r²SCAN on a slab", "program": "dft", "known_error": "In our r²SCAN tests, work functions were 0.2 eV too low on average and up to 0.7 (37 faces of 16 crystals), and five elements' mean surface energies within 21% of measurement; compounds' are untested."}, "notes": ["The surface stress is rough: in our test on one face of a metal, it went from 0.8 to 1.9 N/m with the mesh and the thickness.", "The cut leaves half of one plane on each side, and a face that ends in a whole plane can have very different values.", "The cut breaks 28.0 Sc–Pd (2.76 to 2.90 Å), 12.3 Pd–Pd (3.19 to 3.33 Å), 7.0 Ca–Pd (3.15 Å), 7.0 Sc–Sc (3.33 Å), 3.5 Ca–Ca (3.33 Å) and 1.8 Ca–Sc (3.53 Å) bonds per nm², for the two new faces together.", "The slab is bare and stoichiometric. A learned potential (PET-OMat) chose its cut and starting positions, from which r²SCAN relaxed it, with its middle held. A reconstruction may have been missed, and no other thickness was tried."], "caution": "Some of these results are doubtful; see the notes after them.", "values": {"surface_energy_J_per_m2": 1.53, "work_function_eV": 3.39, "tensile_surface_stress_averaged_over_directions_N_per_m": 0.6, "outer_atoms_move_out_from_slab_middle_A": {"Ca": -0.1, "Pd": -0.26}}, "structure": {"cell": {"a": 3.326, "c": 16.846}, "sites": [["Ca", "1a", 0, 0, 0], ["Sc", "2g", 0, 0, 0.2096], ["Sc", "2g", 0, 0, 0.4036], ["Pd", "1d", 0.5, 0.5, 0.5], ["Pd", "2h", 0.5, 0.5, 0.1242], ["Pd", "2h", 0.5, 0.5, 0.3108]], "relaxed_in": "r²SCAN", "starting_structure": "a calculated one from the Alexandria database", "slab": {"atoms": 80, "thickness_A": 13.1, "surface_cell": {"a": 6.65, "b": 17.17, "gamma": 90.0}}}, "ground_state": {"method": "r²SCAN", "program": "dft", "energy_above_hull_meV_per_atom": 0, "magnetic_order": "none"}, "notes_on_the_results": {"notes": ["Those differ slightly, which adds to the error of any difference between the runs, and can by itself fail a check.", "Another cut of this face gives 1.58 J/m²."]}, "run_times": {"this_property": ["The learned potential PET-OMat, first guess at the structure, which DFT may not use (10 atoms): 9 s on 4 vCPUs (AMD EPYC).", "The learned potential PET-OMat, screening and relaxations of candidate slabs, 3 runs (at most 112 atoms): from 28 s (1 face) to 2.9 min (15 faces) on 16 vCPUs, summing to 4.4 min.", "r²SCAN relaxation in a fixed cell, 4 runs (cell with vacuum, 4 steps): from 23 s (20 atoms, 64 k-points) to 4.8 min (80 atoms, 18 k-points) on 16 vCPUs (Intel Xeon), summing to 8.1 min.", "r²SCAN single point (20 atoms, 144 k-points, cell with vacuum): 41 s on 16 vCPUs (Intel Xeon).", "r²SCAN single point, 7 runs: from 29 s (20 atoms, 576 k-points) to 4.3 min (80 atoms, 36 k-points, cell with vacuum) on 16 vCPUs, summing to 12 min.", "Together these used 6.8 vCPU-hours.", "These runs were for 4 cuts of its faces together."]}}